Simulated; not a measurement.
{"formula": "Na5AlO4", "space_group": "Pbca", "property": "electric field gradients and quadrupole couplings", "method": {"name": "r²SCAN", "program": "dft", "known_error": "In our tests on 74 crystals, 83 quadrupole couplings of various elements lay typically 10% from the measured ones, and within 25% four times in five, though small ones can be far off."}, "notes": ["The gradients are for atoms at rest. Vzz is the tensor's principal value of largest size. A coupling is the size of eQVzz/h, for the isotope's tabulated quadrupole moment Q (Stone, IAEA, INDC(NDS)-0833, 2021). A site's number counts its element's sites in the structure's order.", "The remaining notes are on the crystal's structure and ground state.", "The gap in r²SCAN is typically 20 to 30% too narrow, by our tests."], "caution": "Some of these results are doubtful; see the notes after them.", "values": {"sites": {"Na1": {"Vzz_1e21_V_per_m2": 1.29, "asymmetry": 0.86, "isotope": "23Na", "quadrupole_coupling_size_MHz": 3.24, "highest_NQR_line_MHz": 1.81}, "Na2": {"Vzz_1e21_V_per_m2": 1.27, "asymmetry": 0.82, "isotope": "23Na", "quadrupole_coupling_size_MHz": 3.21, "highest_NQR_line_MHz": 1.77}, "Na3": {"Vzz_1e21_V_per_m2": 2.57, "asymmetry": 0.43, "isotope": "23Na", "quadrupole_coupling_size_MHz": 6.47, "highest_NQR_line_MHz": 3.33}, "Na4": {"Vzz_1e21_V_per_m2": -2.22, "asymmetry": 0.79, "isotope": "23Na", "quadrupole_coupling_size_MHz": 5.58, "highest_NQR_line_MHz": 3.07}, "Na5": {"Vzz_1e21_V_per_m2": 2.25, "asymmetry": 0.12, "isotope": "23Na", "quadrupole_coupling_size_MHz": 5.65, "highest_NQR_line_MHz": 2.83}, "Al": {"Vzz_1e21_V_per_m2": -0.5, "asymmetry": 0.96, "Vzz_axis": "at 31° to its shortest bond (to O)", "isotope": "27Al", "quadrupole_coupling_size_MHz": 1.79, "highest_NQR_line_MHz": 0.476}, "O1": {"Vzz_1e21_V_per_m2": 1.24, "asymmetry": 0.19, "isotope": "17O", "quadrupole_coupling_size_MHz": 0.769, "highest_NQR_line_MHz": 0.229}, "O2": {"Vzz_1e21_V_per_m2": -1.58, "asymmetry": 0.9, "isotope": "17O", "quadrupole_coupling_size_MHz": 0.978, "highest_NQR_line_MHz": 0.263}, "O3": {"Vzz_1e21_V_per_m2": 1.35, "asymmetry": 0.75, "isotope": "17O", "quadrupole_coupling_size_MHz": 0.834, "highest_NQR_line_MHz": 0.23}, "O4": {"Vzz_1e21_V_per_m2": 2.02, "asymmetry": 0.47, "isotope": "17O", "quadrupole_coupling_size_MHz": 1.25, "highest_NQR_line_MHz": 0.361}}}, "structure": {"cell": {"a": 5.873, "b": 17.803, "c": 10.083}, "sites": [["Na", "8c", 0.0807, 0.1381, 0.199], ["Na", "8c", 0.0865, 0.5016, 0.1618], ["Na", "8c", 0.0868, 0.0645, 0.9399], ["Na", "8c", 0.1069, 0.7501, 0.0839], ["Na", "8c", 0.1091, 0.6727, 0.8277], ["Al", "8c", 0.1766, 0.1242, 0.4608], ["O", "8c", 0.1239, 0.6197, 0.0474], ["O", "8c", 0.198, 0.5484, 0.3735], ["O", "8c", 0.238, 0.6262, 0.6307], ["O", "8c", 0.2355, 0.7086, 0.3779]], "relaxed_in": "r²SCAN", "starting_structure": "a measured one from the Crystallography Open Database"}, "ground_state": {"method": "r²SCAN", "program": "dft", "energy_above_hull_meV_per_atom": 0, "magnetic_order": "none"}, "notes_on_the_results": {"notes": ["By Löwdin's projections, Al's p orbital along the axis of Vzz holds 0.49 electrons, and the two across it 0.49 each on average. These counts move charge from anions to cations, so they compare only between sites with like neighbours, and to about 0.03 electron. In our tests an imbalance of under 0.2 electron followed the gradient poorly.", "Where the asymmetry is near 1, Vzz's sign and axis say little.", "The remaining notes are on the crystal's structure and ground state.", "Learned potentials relaxed some other structures of this formula and put them higher, and DFT didn't calculate them, so one may still be lower."]}, "run_times": {"this_property": ["r²SCAN single point with electric field gradients (80 atoms, 48 k-points): 50 s on 16 vCPUs (Intel Xeon).", "r²SCAN single point (80 atoms, 48 k-points): 42 s on 16 vCPUs (AMD EPYC).", "Together these used 25 vCPU-minutes."]}}